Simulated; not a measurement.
{"formula": "CdSiAs2", "space_group": "I-42d", "property": "second-order optical susceptibility", "method": {"name": "r²SCAN perturbation theory to third order, for the electrons at low frequency with the ions held", "program": "The DFT code, with our own scripts for the figures over directions", "known_error": "In our tests on CdTe, ZnGeP₂, GaAs and ZnO, whose gaps in r²SCAN are under 1.5 eV, the largest entries were 1.2, 1.2, 1.35 and 3.2 times those measured with infrared light (ZnO's by Zu et al., arXiv:2304.14532), and a smaller entry was far rougher."}, "notes": ["The response has local fields but no excitons, and keeps r²SCAN's own gap, which is about 1.1 eV on its k-mesh, though a mesh can miss the band edges.", "d is half of χ⁽²⁾, in Voigt's notation with x, y and z along a, b and c. Symmetry, and Kleinman's at low frequency, gives the entries that aren't listed, and all change sign in the inverted crystal.", "A powder's d is Kurtz and Perry's root mean square over orientations, which ignores phase matching. The largest d is a size, without its sign.", "Miller's ratio is the powder's d over the cube of the mean linear susceptibility."], "caution": "Some of these results are doubtful; see the notes after them.", "values": {"powder_d_pm_per_V": 110, "largest_d_with_pump_and_harmonic_polarised_alike_pm_per_V": 150, "light_polarised_for_that_d": "at θ = 55° from z and φ = 45° from x", "d_pm_per_V": {"d14": 130}, "refractive_indices_for_light_polarised": {"across c": 3.385, "along c": 3.37}, "miller_ratio_pm_per_V": 0.097}, "structure": {"cell": {"a": 5.918, "c": 10.934}, "sites": [["Cd", "4a", 0, 0, 0], ["Si", "4b", 0, 0, 0.5], ["As", "8d", 0.2905, 0.25, 0.125]], "relaxed_in": "r²SCAN", "starting_structure": "a calculated one from the Materials Project"}, "ground_state": {"method": "r²SCAN", "program": "dft", "energy_above_hull_meV_per_atom": 0, "magnetic_order": "none"}, "notes_on_the_results": {"notes": ["The k-points, the basis and the real-space grids leave an error of up to about 21% of the largest entry of χ⁽²⁾. That is the program's own bound, whose part from the k-points was 2 to 25 times the true error in our tests.", "The remaining notes are on the crystal's structure and ground state.", "At its size, the gap in r²SCAN is typically 20 to 40% too narrow, by our tests, and can be under half the real one."]}, "run_times": {"this_property": ["r²SCAN DFPT Raman tensors and χ⁽²⁾ with their ground state, 2 runs (8 atoms, 1,200-point k-mesh for the field's response in a reduced basis): 48 min (6×6×6 k-mesh) and 86 min (4×4×4 k-mesh) on 16 vCPUs (AMD EPYC)."]}}